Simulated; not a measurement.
{"formula": "TaRh2Zn", "space_group": "I4/mmm", "property": "optical response and colour of a metal", "method": {"name": "r²SCAN", "program": "dft", "known_error": "In our tests on 21 metals, its reflectance near 633 nm missed the measured one by 4 percentage points in the median, but by 19 to 28 in copper, TiN and AuAl₂, and in an earlier test by 38 in VN."}, "notes": ["The spectrum is that of independent particles, without local fields or spin–orbit coupling. The free electrons' damping isn't calculated, but taken as 0.1 eV. The transitions between bands are smeared by 0.1 eV, and their lifetimes, which would smooth peaks and dips, are left out.", "A reflectance is a flat surface's at normal incidence, and the colour is that of its mirror reflection in daylight. They and ε are means over polarisations. The film is free-standing and has that mean ε, and the sunlight is AM1.5G. The sphere is far smaller than the wavelength, and a value for a range is a mean over photon energy. The dip is the lowest clear local minimum from 390 to 750 nm, and its place is only rough.", "The lowest plasmon is taken as the first energy at which ε₁ rises through zero with an ε₂ under 2, or under 5 if that zero is sharp. The strongest peak of energy loss can lie far higher. Over 8 eV ε₁ often grazes zero, so the plasmon can be many eV wide, and another zero could have counted. Its energy hasn't been tested against measurement."], "structure": {"cell": {"a": 4.097, "c": 6.914}, "sites": [["Ta", "2a", 0, 0, 0], ["Rh", "4d", 0, 0.5, 0.25], ["Zn", "2b", 0, 0, 0.5]], "relaxed_in": "r²SCAN", "starting_structure": "a calculated one from the Open Quantum Materials Database"}, "values": {"unscreened_plasma_energy_of_free_electrons_eV": 4.98, "least_unscreened_plasma_energy_over_polarisations_eV": 2.52, "polarisation_of_plasmon_and_onset": "along c", "lowest_plasmon_eV": 11.25, "interband_onset_eV": null, "reflectance_percent": {"450 nm": 51, "550 nm": 51, "633 nm": 50, "650 nm": 49}, "permittivity_at_633_nm": {"ε1": 15, "ε2": 22}, "dip_in_reflectance": {"wavelength_nm": 430, "reflectance_percent": 48}, "interband_ε2": {"0.5 eV": 29, "0.75 eV": 17, "1 eV": 13, "1.25 eV": 16, "1.5 eV": 17, "2 eV": 23, "3 eV": 22, "5 eV": 13}, "colour_CIELAB": {"L*": 77, "a*": -1, "b*": -1, "C*": 1}, "sunlight_absorbed_by_an_opaque_piece_percent": 44, "daylight_through_a_10_nm_film_percent": 18, "width_of_hyperbolic_range_eV": 0.53, "absorption_of_a_small_sphere_in_water_um2_per_um3": {"400 to 700 nm": 9.5, "700 to 1350 nm": 4.6}, "mean_interband_ε2_from_800_to_2500_nm": 17}, "ground_state": {"method": "r²SCAN", "program": "dft", "energy_above_hull_meV_per_atom": 0, "magnetic_order": "none"}, "notes_on_the_results": {"notes": ["The free electrons' plasma energy is 4.98 eV (2.5 across c and 7.9 along c). The plasmon is given for light polarised along c, where the crystal conducts best. That polarisation's ε₁ first rises through zero at 1.77 eV, but with an ε₂ of 9.7 that is too damped to count as a plasmon. The lowest zero that is sharp, or has little loss, is the plasmon at 11.25 eV.", "Up to 8 eV, the mean ε₂ of the transitions between bands has local peaks of 25 at 2.5 eV and 25 at 3.1 eV. For light polarised along c, the ε₂ of the transitions between bands is already over 1 at 0.3 eV, the lowest energy that is looked at, so no onset is given. A clear window, in which it stays under 1 just above the plasmon, is looked for only where the plasmon lies under 5 eV.", "At 633 nm, by axis, ε is 20 + 28i across c and 3.7 + 12i along c. Depending on the polarisation, it reflects 54% across c and 41% along c, a contrast of 14 points by the unrounded values.", "Between 0.5 and 5 eV, a small sphere of it in water absorbs with its most prominent peak at 2.80 eV, where its cross-section for each volume is 14 μm² per μm³ and ε is 3.5 + 15i for the polarisation that absorbs most. By 5 eV that cross-section has risen further, to 42. The sphere's plasmon needs ε₁ near −3.5 and a small ε₂.", "From 0.95 eV to 1.48 eV the crystal is hyperbolic: ε₁ is negative for one polarisation and positive for another, and in both larger in size than ε₂. The loss matters least at 1.09 eV, where ε is 21 + 19i across c and −32 + 10i along c. Its lower end is set by the positive ε₁, and just beyond it ε is 19 + 19i across c. Its upper end is set by the negative ε₁, and just beyond it ε is −9.2 + 9.5i along c."]}, "run_times": {"this_property": ["r²SCAN single point with independent-particle optics (4 atoms, 1,024 k-points, 34 empty bands): 5.0 min on 4 vCPUs (AMD EPYC)."]}}